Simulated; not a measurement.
{"formula": "ZrO2", "space_group": "P4_2/nmc", "property": "the electronic and static permittivities, Born charges and optical vibrations at Γ", "method": {"name": "the dielectric response, starting from the crystal as relaxed in r²SCANh", "program": "our DFT code", "run_in": "r²SCANh", "as_run": ["Our DFT code calculated the response to a field and the vibrations at Γ by perturbation theory in r²SCANh, for the relaxed crystal."], "by_quantity": ["birefringence: r²SCANh, of the electrons alone, at long wavelengths; in size", "refractive index: r²SCANh, of the electrons alone, at long wavelengths"], "in_general": "Perturbation theory gives the electronic permittivity and, except in most magnets, the Born charges. Where it can't take the ground state's functional, another stands in. Harmonic vibrations give the ions' part. Against measurements, r²SCAN's electronic permittivity was typically 5% off (HSE06's 2%), at worst 31% high or 66% low, and the top frequency 3%. Across 120 crystals, r²SCAN's static permittivity was typically 4% off below 20, and 21% above. Our DFT code gives the electrons' response and force constants. A repeat uses VASP. Our own scripts take slopes where runs give only forces or Berry phases, impose symmetry and sum rules, find the modes, and apply Gonze and Lee's formulas."}, "notes": ["Our DFT code calculated the response to a field and the vibrations at Γ by perturbation theory in r²SCANh, for the relaxed crystal."], "structure": {"origin_choice": 2, "cell": {"a": 3.593, "c": 5.209}, "sites": [["Zr", "2a", 0.75, 0.25, 0.75], ["O", "4d", 0.25, 0.25, 0.0521]], "relaxed_in": "r²SCANh", "starting_structure": "a calculated one from the Materials Project"}, "values": {"electronic_permittivity": 4.83, "static_permittivity": 49.9, "refractive_index": 2.197, "birefringence": 0.117, "lowest_optical_vibration_at_Γ_in_cm⁻¹": 110, "highest_vibration_at_Γ_without_the_longitudinal_shift_in_cm⁻¹": 660, "highest_vibration_at_Γ_with_the_longitudinal_shift_in_cm⁻¹": 757}, "notes_on_the_results": {"notes": ["Electronic permittivity ε∞, with the ions held: 5.00 in the plane of a and b and 4.49 along c, with a mean of 4.83. Well below the gap and above the vibrations, the mean gives a refractive index of 2.197, and the birefringence is 0.117, with the lower index for a field along c.", "Born charges in e, as means over directions: Zr +5.41, O −2.71 (principal values −3.60, −2.45 and −2.07).", "Static permittivity, with the ions free and the cell held: 65.9 in the plane of a and b and 17.8 along c, with a mean of 49.9. Of the 45.1 that the ions add to the mean, 35.7 comes from the vibration at 110 cm⁻¹ (kinetic energy 86% O and 14% Zr), 4.91 from that at 443 cm⁻¹ (88% O and 12% Zr) and 4.44 from that at 334 cm⁻¹ (74% O and 26% Zr). The polar vibrations' mean frequency, weighted by what each adds and taken over inverse squares, is 122 cm⁻¹.", "Optical vibrations at Γ, without the longitudinal shift, in cm⁻¹: 110* (×2), 140 (×2), 298, 308, 334*, 443* (×2), 450 (×2), 607, 652 (×2), 660. Those marked * are infrared-active. The lowest one's kinetic energy is 86% O and 14% Zr, and the highest one's 100% O. With the field that a long polar wave brings, the highest frequency in any direction is 757 cm⁻¹, and that vibration's kinetic energy is 78% O and 22% Zr."]}, "run_times": {"this_calculation": ["Our DFT code, r²SCANh DFPT Γ-point phonons with their ground state (6 atoms, 245 k-points): 2.5 min on 16 vCPUs (AMD EPYC).", "Our DFT code, r²SCANh single point (6 atoms, 36 k-points): 4 s on 16 vCPUs (AMD EPYC).", "Our DFT code, r²SCANh DFPT permittivity and Born charges with their ground state, 2 runs (6 atoms): 25 s (36 k-points) and 73 s (245 k-points) on 16 vCPUs (AMD EPYC).", "Together these used 67 vCPU-minutes."]}}